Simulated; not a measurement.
{"formula": "BaSrNiF6", "space_group": "P-31c", "property": "phonon spectrum", "method": {"name": "harmonic phonons by finite displacements in r²SCAN+U", "program": "Our DFT code for the forces and phonopy 4.13 for the interpolation, with our own scripts for the force constants and sums", "known_error": "In our tests of r²SCAN, 11 of 136 crystals with a measured structure had an imaginary mode, and in 7 crystals whose lowest mode was at 20i to 73i cm⁻¹, VASP's lay within 9 cm⁻¹ of it."}, "notes": ["The force constants are from frozen waves at 4 distinct wavevectors, on a superlattice that is at least 11 Å across.", "The LO–TO splitting is from Born charges and ε∞ found by perturbation theory in our DFT code with PBEsol+U, on the crystal as relaxed in PBEsol+U, with a U of 6.2 eV on Ni, so the longitudinal modes and the highest frequency are less sure than the rest.", "The optical frequencies at Γ are without the shift of the longitudinal modes.", "The zone's boundary is listed only where a wave doubles the cell.", "The dispersion's lines are in the reciprocal axes of the conventional cell, and run from Γ up to the wave that doubles the primitive cell. A point with * is interpolated, which is least sure for the lowest branches, and can make a real mode imaginary. At ζ = 0 the longitudinal modes have their shift for that direction.", "A negative frequency is an imaginary one.", "The remaining notes are on the crystal's structure and ground state.", "In our tests on five chlorides and bromides, the gap in r²SCAN with a U was up to 1.5 eV too narrow. We have tested no fluoride, whose gap may be several eV too narrow.", "r²SCAN+U can choose the wrong magnetic order, or give one to a crystal that really has none."], "caution": "Some of these results are doubtful; see the notes after them.", "values": {"has_imaginary_modes": true, "most_imaginary_frequency_cm-1": -41, "most_imaginary_at": "Γ", "highest_frequency_cm-1": 438, "optical_frequencies_at_gamma_cm-1": [-41, 72, 73, 73, 75, 75, 82, 88, 88, 103, 103, 114, 114, 115, 118, 167, 167, 177, 179, 179, 198, 201, 206, 218, 218, 220, 220, 269, 269, 274, 274, 289, 289, 291, 293, 293, 302, 307, 307, 314, 314, 338, 345, 347, 356, 356, 364, 364, 430, 430, 436], "highest_longitudinal_frequency_at_gamma_cm-1": 438, "frequencies_at_zone_boundary_cm-1": {"M": [-33, 10, 40, 42, 52, 56, 71, 74, 83, 85, 86, 96, 97, 107, 110, 118, 132, 141, 161, 164, 168, 173, 176, 184, 194, 206, 213, 218, 219, 223, 274, 275, 276, 276, 287, 291, 292, 294, 298, 308, 311, 312, 323, 336, 348, 352, 358, 358, 360, 376, 392, 423, 430, 432], "L": [7, 7, 41, 41, 51, 51, 66, 66, 80, 80, 93, 93, 104, 104, 122, 122, 131, 131, 166, 166, 166, 166, 178, 178, 203, 203, 218, 218, 219, 219, 273, 273, 277, 277, 290, 290, 296, 296, 299, 299, 308, 308, 331, 331, 352, 352, 356, 356, 366, 366, 409, 409, 430, 430], "A": [42, 42, 42, 42, 50, 50, 72, 72, 91, 91, 91, 91, 106, 106, 106, 106, 116, 116, 173, 173, 173, 173, 186, 186, 211, 211, 219, 219, 219, 219, 272, 272, 272, 272, 291, 291, 291, 291, 303, 303, 310, 310, 310, 310, 342, 342, 360, 360, 360, 360, 430, 430, 437, 437]}, "dispersion_cm-1": {"(ζ, 0, 0)": {"ζ = 0": [-41, 0, 0, 0, 72, 73, 73, 75, 78, 82, 88, 91, 103, 103, 114, 115, 118, 124, 167, 177, 179, 179, 181, 198, 201, 206, 218, 220, 220, 221, 269, 272, 274, 274, 289, 289, 291, 293, 293, 302, 307, 314, 314, 337, 338, 345, 347, 356, 364, 364, 430, 430, 436, 438], "ζ = 1/4*": [-32, 22, 36, 48, 58, 63, 63, 67, 79, 86, 94, 95, 104, 105, 107, 107, 125, 129, 164, 168, 177, 178, 184, 195, 197, 206, 215, 217, 219, 221, 273, 273, 274, 275, 288, 292, 292, 294, 296, 300, 310, 312, 320, 330, 349, 350, 352, 360, 362, 368, 413, 428, 430, 435], "ζ = 1/2": [-33, 10, 40, 42, 52, 56, 71, 74, 83, 85, 86, 96, 97, 107, 110, 118, 132, 141, 161, 164, 168, 173, 176, 184, 194, 206, 213, 218, 219, 223, 274, 275, 276, 276, 287, 291, 292, 294, 298, 308, 311, 312, 323, 336, 348, 352, 358, 358, 360, 376, 392, 423, 430, 432]}, "(ζ, ζ, 0)": {"ζ = 0": [-41, 0, 0, 0, 72, 73, 73, 75, 78, 82, 88, 91, 103, 103, 114, 115, 118, 124, 167, 177, 179, 179, 181, 198, 201, 206, 218, 220, 220, 221, 269, 272, 274, 274, 289, 289, 291, 293, 293, 302, 307, 314, 314, 337, 338, 345, 347, 356, 364, 364, 430, 430, 436, 438], "ζ = 1/3*": [27, 27, 44, 44, 57, 57, 58, 66, 71, 71, 83, 91, 106, 108, 127, 127, 131, 131, 156, 156, 176, 176, 181, 186, 195, 195, 211, 211, 219, 229, 272, 272, 277, 277, 292, 292, 293, 300, 300, 304, 312, 312, 312, 337, 350, 350, 355, 355, 377, 377, 389, 414, 431, 431], "ζ = 1/2": [-33, 10, 40, 42, 52, 56, 71, 74, 83, 85, 86, 96, 97, 107, 110, 118, 132, 141, 161, 164, 168, 173, 176, 184, 194, 206, 213, 218, 219, 223, 274, 275, 276, 276, 287, 291, 292, 294, 298, 308, 311, 312, 323, 336, 348, 352, 358, 358, 360, 376, 392, 423, 430, 432]}, "(0, 0, ζ)": {"ζ = 0": [0, 0, 0, 52, 72, 73, 73, 75, 75, 82, 88, 88, 103, 103, 114, 114, 118, 118, 167, 167, 177, 179, 179, 201, 206, 207, 218, 218, 220, 220, 269, 269, 274, 274, 289, 289, 293, 293, 302, 304, 307, 307, 314, 314, 338, 345, 356, 356, 364, 364, 430, 430, 436, 437], "ζ = 1/4*": [21, 21, 27, 58, 60, 60, 66, 80, 82, 82, 95, 95, 100, 100, 112, 112, 117, 117, 169, 169, 178, 178, 179, 195, 208, 210, 218, 218, 220, 220, 270, 270, 273, 273, 290, 290, 292, 292, 302, 304, 308, 308, 313, 313, 339, 344, 357, 357, 363, 363, 430, 430, 436, 437], "ζ = 1/2": [42, 42, 42, 42, 50, 50, 72, 72, 91, 91, 91, 91, 106, 106, 106, 106, 116, 116, 173, 173, 173, 173, 186, 186, 211, 211, 219, 219, 219, 219, 272, 272, 272, 272, 291, 291, 291, 291, 303, 303, 310, 310, 310, 310, 342, 342, 360, 360, 360, 360, 430, 430, 437, 437]}}, "density_of_states": {"bin_width_cm-1": 25, "percent_of_modes": [2, 5, 7, 8, 8, 3, 6, 7, 10, 0, 4, 12, 7, 4, 9, 1, 2, 4], "percent_imaginary": 1.2}, "mean_frequency_cm-1": null, "zero_point_energy_meV_per_atom": null, "vibrational_entropy_J_per_K_mol_atoms": null, "isochoric_heat_capacity_J_per_K_mol_atoms": null}, "structure": {"cell": {"a": 5.859, "c": 10.74}, "sites": [["Ba", "2b", 0, 0, 0], ["Sr", "2c", "1/3", "2/3", 0.25], ["Ni", "2d", "2/3", "1/3", 0.25], ["F", "12i", 0.0487, 0.3826, 0.643]], "relaxed_in": "r²SCAN+U (U = 2.4 eV on Ni)", "starting_structure": "a calculated one from the Alexandria database"}, "ground_state": {"method": "r²SCAN+U", "program": "our DFT code", "energy_above_hull_meV_per_atom": 110, "magnetic_order": "ferromagnetic", "kind_of_order_is_decided_in_this_method": false}, "notes_on_the_results": {"notes": ["There are imaginary modes at 2 of the 4 wavevectors that were calculated. The lowest calculated mode is 41i cm⁻¹ at Γ. It has 66% of its kinetic energy on F, 13% on Ba and 12% on Sr. F moves furthest. So the crystal would distort at 0 K, unless zero-point motion prevents it. Heat can make such a structure stable, which harmonic phonons can't show.", "The sums over the modes don't count as values, since they need every mode to be real. With every imaginary mode, which is 1.2% of all, taken as a real one of the same size, the sums over the zone give a mean frequency of 217 cm⁻¹, a zero-point energy of 40.3 meV per atom, and at 298 K an entropy of 30.9 and a heat capacity of 22.3 J/(K·mol of atoms). The lowest gap in the spectrum runs from 142 to 151 cm⁻¹.", "The forces are those of its calculated ferromagnetic order at 0 K.", "The remaining notes are on the crystal's structure and ground state.", "The magnetic order is undecided, since the lowest states are too close to rank with confidence."]}, "run_times": {"this_property": ["Our DFT code, r²SCAN+U single point (18 atoms, 4×4×4 k-mesh, spin-polarised): 36 s on 4 vCPUs (Intel Xeon).", "Our DFT code, r²SCAN+U single point, 47 runs (spin-polarised): from 26 s (18 atoms, 4×4×4 k-mesh) to 2.2 min (36 atoms, 32 k-points) on 16 vCPUs, summing to 43 min.", "Our DFT code, PBEsol+U single point, 2 runs (18 atoms, spin-polarised): 11 s (48 k-points) and 31 s (150 k-points) on 4 vCPUs (Intel Xeon).", "Our DFT code, PBEsol+U relaxation (18 atoms, 48 k-points, spin-polarised, 5 steps): 10 s on 16 vCPUs (AMD EPYC).", "Our DFT code, PBEsol+U single point with band energies, 2 runs (18 atoms, 150 k-points, spin-polarised): 13 s (bands at 24 k-points) and 17 s (bands at 40 k-points) on 16 vCPUs (AMD EPYC).", "Our DFT code, PBEsol+U DFPT permittivity and Born charges with their ground state (18 atoms, 48 k-points, further k-points of its own for the field's response, spin-polarised): 32 s on 16 vCPUs (AMD EPYC).", "phonopy, phonon spectrum and thermal properties from given force constants (18 atoms): 11 s on 4 vCPUs (Intel Xeon).", "phonopy, phonon density of states from given force constants (18 atoms): 4 s on 4 vCPUs (Intel Xeon).", "phonopy, phonon dispersion from given force constants (18 atoms): 2 s on 4 vCPUs (Intel Xeon).", "Together these used 12 vCPU-hours."]}}